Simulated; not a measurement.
{"formula": "NH4MgPO4·6H2O", "space_group": "Pmn2_1", "property": "point defect", "of": {"defect": "H vacancy", "site_is_one_of": [["H", "2a", 0, 0.1449, 0.0915], ["H", "2a", 0, 0.2709, 0.9529], ["H", "2a", 0, 0.678, 0.3959], ["H", "2a", 0, 0.7769, 0.5278], ["H", "4b", 0.1205, 0.0275, 0.9803], ["H", "4b", 0.1169, 0.5084, 0.2412], ["H", "4b", 0.1808, 0.877, 0.7166], ["H", "4b", 0.1798, 0.6673, 0.9331], ["H", "4b", 0.202, 0.2953, 0.5544], ["H", "4b", 0.2512, 0.1245, 0.7298]]}, "method": {"name": "r²SCAN+rVV10 supercell at one k-point, searched from several starting structures in PBEsol, corrected for its size, and set against HSE06's band edges", "program": "VASP 6.6.1, with our DFT code for the band edges and the permittivity, and pydefect 0.10.1 for the correction"}, "notes": ["The remaining notes are on the crystal's structure and ground state.", "In a crystal of molecules, the gap in r²SCAN+rVV10 was typically 35 to 45% narrower than by G₀W₀ in our tests."], "caution": "Some of these results are doubtful; see the notes after them.", "values": {"stable_charges": null, "transition_levels": null, "formation_energy_with_fermi_level_at_valence_band_top_eV": null, "formation_energy_with_fermi_level_in_mid_gap_eV": null}, "structure": {"cell": {"a": 6.902, "b": 6.049, "c": 11.128}, "sites": [["N", "2a", 0, 0.1217, 0.0003], ["H", "2a", 0, 0.1449, 0.0915], ["H", "2a", 0, 0.2709, 0.9529], ["H", "2a", 0, 0.678, 0.3959], ["H", "2a", 0, 0.7769, 0.5278], ["H", "4b", 0.1205, 0.0275, 0.9803], ["H", "4b", 0.1169, 0.5084, 0.2412], ["H", "4b", 0.1808, 0.877, 0.7166], ["H", "4b", 0.1798, 0.6673, 0.9331], ["H", "4b", 0.202, 0.2953, 0.5544], ["H", "4b", 0.2512, 0.1245, 0.7298], ["Mg", "2a", 0, 0.1289, 0.3613], ["P", "2a", 0, 0.499, 0.733], ["O", "2a", 0, 0.4469, 0.2819], ["O", "2a", 0, 0.5198, 0.8714], ["O", "2a", 0, 0.7314, 0.6752], ["O", "2a", 0, 0.8163, 0.4412], ["O", "4b", 0.1839, 0.3755, 0.6918], ["O", "4b", 0.2062, 0.0304, 0.2411], ["O", "4b", 0.2224, 0.235, 0.4718]], "relaxed_in": "r²SCAN+rVV10", "starting_structure": "a measured one from the Crystallography Open Database"}, "ground_state": {"method": "r²SCAN+rVV10", "program": "our DFT code", "energy_above_hull_meV_per_atom": 0, "magnetic_order": "none"}, "notes_on_the_results": {"notes": ["Charges from +1 to −1 were calculated, in a supercell of 116 atoms whose images lie 9.2 Å apart. There, at one mean-value k-point, away from Γ, VASP relaxed eight defect structures with PBEsol, and then, with r²SCAN+rVV10, the best at each charge that the defect held. A relaxation stops, often at its first step in the second functional, once it is predicted to gain under 4 meV more in the first or 8 meV in the second, and that gain is counted. One that runs out of steps may have up to 50 meV left. The size correction (after Kumagai and Oba) uses a static permittivity of 5.4 to 6.9 by axis. Of the ten sites that H has, only three were calculated.", "The band edges are HSE06's, by our DFT code, 6.7 eV apart. Aligned by the mean electrostatic potential, HSE06's valence-band top lies 0.79 eV below r²SCAN+rVV10's, and its conduction-band bottom 0.51 eV above r²SCAN+rVV10's, whose gap is 5.42 eV with the supercell's settings. Unless it is said below, a deep level stays put while those edges move, so its depth changes by that edge's shift.", "The defect's levels aren't settled, since at a charge of −1 a run didn't finish or didn't settle.", "The study goes on without counting those runs of the defect, so none of the numbers below is settled. As the Fermi level rises through the gap, the defect's charge goes from +1 to 0, then −1. (+1/0) lies 2.29 eV above the valence-band top and 4.43 eV below the conduction-band bottom. (0/−1) lies 2.37 eV above the valence-band top and 4.35 eV below the conduction-band bottom.", "At a charge of −1, its nearest N (at first 1.03 Å away) moves about 0.1 Å inwards. At a charge of 0, with one unpaired electron and 84% of the atoms' spin on one N, its nearest N (at first 1.03 Å away) moves about 0.05 Å outwards. At a charge of +1, one H atom nearby moves 1.6 Å, into the empty site (so that the vacancy is then on that atom's site), and then has 1 N at 1.03 Å, while 2 other H atoms move 1.0 to 1.2 Å, and one N and one O have formed a bond of 1.42 Å.", "Formation energy, not settled: 1.57 eV with the Fermi level in mid-gap (0.27 eV at the valence-band top and −1.79 eV at the conduction-band bottom), with a chemical potential, counted from the element at 0 K, of −0.36 eV for H, in equilibrium with N₂ gas at 1000 K and 1 bar, solid H₂O from the Materials Project and solid MgHPO₄·3H₂O from the Materials Project. By these energies the crystal can't form from H₂, N₂ and O₂ at 1000 K and 1 bar (−0.71 eV for H, −1.03 eV for N and −1.10 eV for O), so the growth that needs the least of those gases is taken, whether or not it is the best. Where the energy is below zero, the defect would form until it had moved the Fermi level.", "At a charge of 0 the defect can capture an electron from the conduction-band bottom, which frees 4.35 eV. Its luminescence isn't settled, since its levels aren't, so these numbers are only for information. The atoms then move, by 4.1 amu^½ Å in mass-weighted distance, and give 1.60 eV to phonons, so the emission peaks at 2.75 eV. Of that relaxation, 0.54 eV is the correction for the cell's size, mostly for the ions' polarisation beyond it. The motion and its forces are only those within the cell. By the forces that set off that motion, the phonons' mean energy is 159 meV, and so the Huang–Rhys factor is 10. That makes the band 1.19 eV wide at half its height in the cold, and 1.19 eV at 300 K. The two states' parabolas cross 1.2 eV up, which is the classical barrier to capture without light. Any error in HSE06's gap passes into these energies.", "At a charge of −1 at least one starting structure didn't settle, or rearranged the whole cell, and is left out. It didn't settle on every site, so a lower one may have been missed.", "At a charge of +1 the vacancy has moved from the site that is named to a neighbouring one, which may be of another kind. Only the nearest neighbours are listed, so longer bonds may be left out."], "on_the_method": {"known_error": "This sort of defect wasn't checked systematically, but donors' levels deeper than 0.1 eV were 0.4 eV from measured ones on average, and anion vacancies' 0.6 eV; formation energies were 0.5 eV off for Schottky and Frenkel pairs, nearly all in halides, and a like calculation of neutral oxygen vacancies was 0.8 eV off."}}, "run_times": {"this_property": ["Our DFT code, r²SCAN single point (58 atoms, 24 k-points): 25 s on 4 vCPUs (AMD EPYC).", "Our DFT code, r²SCAN single point (58 atoms, 90 k-points): 10 s on 16 vCPUs (AMD EPYC).", "Our DFT code, r²SCAN single point with band energies, 3 runs (58 atoms): from 16 s (24 k-points, bands at 58 k-points) to 25 s (75 k-points, bands at 4 k-points) on 16 vCPUs, summing to 64 s.", "Our DFT code, HSE06 single point with band energies (58 atoms, 18 k-points, bands at 1 k-point): 94 s on 16 vCPUs (AMD EPYC).", "Our DFT code, r²SCAN DFPT Γ-point phonons, permittivity and Born charges with their ground state (58 atoms, 24 k-points, further k-points of its own for the field's response): 4.7 min on 16 vCPUs (Intel Xeon).", "pydefect, finite-size charge corrections, 10 runs: 2 s each on 4 vCPUs, summing to 20 s.", "Its runs, timed or not, include those on the perfect crystal, and any on an element, but not those behind its hull of competing phases."]}}